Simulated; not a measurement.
{"material": "amorphous Si₁₇Te₇₀Se₁₃", "nominal_atomic_percent": {"Se": 13.0, "Si": 17.0, "Te": 70.0}, "how_its_cells_were_made": "A learned potential (a NEP) cooled 6 melts of about 100 atoms (starting temperature 1200 K) at 0.7 K/ps, under 0.3 GPa, and another, PET-MAD, annealed them. VASP, in r²SCAN+rVV10 without spin, then relaxed each glass's atoms and volume at 0 K. The melts were cooled under a load, which was chosen to bring six trial glasses near their measured densities. So fast a quench leaves more disorder than a real glass has, and the composition may really crystallise or unmix.", "cell": "Number 2 of 6. One cell's values scatter about the glass's.", "atoms_in_the_cell": {"Se": 13, "Si": 17, "Te": 70}, "structure": {"method": "A learned potential's quench, last relaxed in r²SCAN+rVV10 by our DFT code.", "cubic_cell_side_angstrom": 15.197, "positions_angstrom": {"Se": [[2.19, 10.39, 12.97], [10.51, 7.04, 7.18], [2.51, 12.82, 5.51], [14.41, 14.47, 4.75], [10.14, 10.81, 14.58], [0.19, 10.91, 3.7], [0.42, 3.65, 5.39], [8.78, 7.13, 10.52], [7.25, 8.93, 7.65], [3.16, 11.95, 1.73], [2.82, 0.93, 3.99], [3.99, 9.7, 4.27], [5.83, 5.31, 1.61]], "Si": [[2.45, 11.32, 3.81], [14.2, 13.39, 13.74], [10.43, 5.17, 5.82], [4.39, 10.04, 2.04], [12.21, 14.99, 1.03], [2.54, 8.56, 11.65], [3.56, 2.57, 2.55], [12.13, 11.08, 0.53], [8.47, 7.07, 8.31], [5.29, 3.95, 3.35], [1.76, 5.05, 4.12], [10.66, 8.57, 14.79], [3.83, 11.65, 11.97], [8.76, 10.43, 8.49], [0.23, 12.52, 5.33], [8.09, 4.88, 5.54], [1.86, 1.92, 5.84]], "Te": [[12.15, 12.82, 2.35], [2.68, 2.42, 13.82], [0.01, 13.56, 11.4], [14.6, 2.2, 13.3], [0.37, 0.23, 7.05], [1.88, 4.27, 1.72], [8.5, 0.11, 6.61], [12.22, 8.81, 1.67], [13.22, 14.95, 10.08], [14.31, 6.98, 6.93], [4.4, 4.7, 10.48], [7.03, 1.44, 9.77], [12.14, 3.43, 14.05], [14.25, 8.99, 10.66], [3.4, 11.77, 9.41], [8.62, 10.9, 4.37], [13.6, 4.51, 2.61], [11.43, 12.2, 9.73], [14.36, 2.36, 10.51], [11.83, 7.48, 12.92], [10.2, 9.49, 10.34], [10.27, 1.27, 1.74], [6.02, 14.7, 12.8], [6.82, 10.34, 1.51], [9.23, 4.89, 14.42], [4.52, 14.28, 8.79], [6.17, 12.61, 14.98], [1.52, 6.54, 12.8], [6.79, 13.64, 5.27], [0.48, 14.1, 0.49], [1.54, 9.03, 9.4], [11.26, 3.13, 10.91], [7.22, 7.04, 4.52], [9.49, 8.38, 3.6], [7.01, 3.33, 0.16], [13.16, 5.71, 0.07], [0.91, 7.43, 4.22], [3.31, 13.88, 12.93], [8.35, 14.14, 1.06], [11.35, 1.81, 4.33], [12.17, 3.6, 6.89], [7.28, 12.3, 9.36], [11.89, 14.46, 13.77], [3.51, 2.67, 7.63], [2.38, 0.8, 9.42], [10.25, 11.38, 6.65], [13.63, 6.5, 9.64], [6.02, 10.62, 12.84], [4.34, 1.28, 0.51], [4.05, 5.12, 5.26], [10.89, 1.74, 8.51], [7.16, 4.97, 7.88], [8.39, 3.25, 11.41], [14.07, 10.9, 14.15], [8.62, 1.43, 13.56], [5.05, 8.24, 11.04], [12.95, 9.45, 6.67], [9.32, 13.85, 10.41], [8.44, 7.4, 0.16], [11.03, 14.62, 5.68], [3.58, 8.01, 0.77], [14.35, 1.17, 1.34], [5.41, 6.02, 12.64], [6.32, 14.8, 2.8], [4.97, 2.09, 11.8], [10.96, 5.23, 3.31], [0.94, 8.07, 1.5], [14.59, 11.5, 7.51], [1.44, 5.27, 10.42], [7.28, 2.78, 4.38]]}}, "density": {"method": "The volume that VASP's r²SCAN+rVV10 gave after the learned potential's quench.", "known_error": "It was about 4% under the measured density in 32 chalcogenide glasses and films.", "g_per_cm3": 4.94}, "thermal_conductivity": {"method": "Calculated by the harmonic theory of Allen and Feldman, in r²SCAN+rVV10 without spin, by our plane-wave PAW DFT code. That relaxed the cell's atoms again at its volume, to 0.003 eV/Å, and found its force constants by perturbation theory, at 300 eV and Γ. They were interpolated to 4×4×4 wavevectors. The long-ranged forces of the Born charges are left out in this cell, where the filled and empty levels at that k-point, which may be a defect's, lie within 0.5 eV, and the levels there are smeared by 0.05 eV. A mode's diffusivity sums its couplings to the others by the heat flux, and we gave that sum's delta function a Gaussian's standard deviation of 0.3 meV, which is four spacings of the lower half of the modes. The modes have Bose–Einstein statistics, and the structure is frozen at every temperature. Anharmonicity, the long free paths of sound waves, any electrons' heat and a film's interfaces are left out.", "known_error": "It usually reads low, and it failed its check on changes. For about 35 chalcogenide glasses and films at room temperature, it gave a median of about 0.75 of the measured value, and 0.6 to 1.15 for eight in ten. Most bulk selenides read about 0.7, as did Ge₂Sb₂Te₅, the best-measured film, while one laboratory's films and two Te-rich glasses mostly read high. It followed the changes among bulk Ge–Ga–Se glasses, but among like tellurides it did worse than assuming none. Other temperatures are unchecked, and many such glasses soften or crystallise below 600 K.", "cautions": ["Some of these results are doubtful; see the notes after them."], "at_300_k_w_per_m_k": 0.115, "along_x_y_and_z_at_300_k_w_per_m_k": [0.101, 0.138, 0.106], "by_temperature_w_per_m_k": {"100 K": 0.109, "150 K": 0.112, "200 K": 0.114, "250 K": 0.114, "300 K": 0.115, "400 K": 0.115, "500 K": 0.115, "600 K": 0.115}, "notes_on_the_results": {"cautions": ["In this cell, some interpolated modes away from Γ are imaginary, and are left out."]}}, "run_times": ["r²SCAN+rVV10 relaxation, perturbation theory and Allen–Feldman sums in our DFT code (100 atoms): 2,752 s on 16 vCPUs (AMD EPYC)."]}